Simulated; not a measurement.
{"formula": "V3W3Al2", "space_group": "R32", "property": "plasma frequency and Fermi velocity", "method": {"name": "r²SCAN", "program": "The DFT code and BoltzTraP2 26.3.1", "known_error": "In our tests on 28 metals, its plasma frequencies missed the measured ones by 13% in the median and were mostly too high, most of all in the magnets Fe and FeSn, at 1.7 and 2.6 times the measured."}, "notes": ["BoltzTraP2 interpolated the bands from 213 irreducible k-points. The sums over the Fermi surface are at 300 K, without spin–orbit coupling. The plasma frequency is Drude's, unscreened. All electrons are taken to have one mean free path λ, which isn't calculated. Correlations that make electrons heavier are left out.", "These are the figures of the magnetic order that is given, and can change much with that order."], "caution": "The crystal's structure or ground state is in some doubt; see the notes after the results.", "values": {"plasma_frequency_eV": 2.46, "rms_fermi_velocity_1e5_m_per_s": 2.06, "resistivity_times_mean_free_path_1e-16_ohm_m2": 18.2, "lowest_plasma_frequency_eV": 2.43, "highest_plasma_frequency_eV": 2.51, "resistivity_times_mean_free_path_along_best_axis_1e-16_ohm_m2": 17.0, "resistivity_times_mean_free_path_along_worst_axis_1e-16_ohm_m2": 18.9, "spin_polarisation_of_current_percent": -35}, "structure": {"cell": {"a": 6.92, "c": 8.375}, "sites": [["V", "9d", 0.7402, 0, 0], ["W", "9e", 0.2484, 0, 0.5], ["Al", "6c", 0, 0, 0.2426]], "relaxed_in": "r²SCAN", "starting_structure": "a calculated one from the Open Quantum Materials Database"}, "ground_state": {"method": "r²SCAN", "program": "dft", "energy_above_hull_meV_per_atom": 46, "magnetic_order": "ferromagnetic"}, "notes_on_the_results": {"notes": ["The plasma frequency is 2.43 eV in the ab plane and 2.51 along c, with a root mean square of 2.46.", "The resistivity times λ is 18.9 × 10⁻¹⁶ Ω m² in the ab plane and 17.0 along c, with a harmonic mean of 18.2.", "The mean plasma frequency is 1.40 eV for the majority spin and 2.02 eV for the minority spin, which add in squares. In these sums the two spins have 0.23 and 0.56 states per eV and atom, with root-mean-square velocities of 2.18 and 2.01 × 10⁵ m/s. With one relaxation time, the current's spin polarisation is 35%, in favour of the minority spin.", "The remaining notes are on the crystal's structure and ground state.", "DFT often gives a metal weak moments that the real one lacks, so this one's may not be real."]}, "run_times": {"this_property": ["r²SCAN single point with band energies, 3 runs (8 atoms, 686 k-points, spin-polarised): from 14 s (bands at 88 k-points) to 28 s (bands at 320 k-points) on 16 vCPUs (AMD EPYC), summing to 61 s.", "BoltzTraP2, band interpolation and Boltzmann transport, 2 runs (8 atoms, 20 bands): 5 s (88 irreducible k-points) and 5 s (213 irreducible k-points) on 4 vCPUs (AMD EPYC).", "Together these used 17 vCPU-minutes."]}}